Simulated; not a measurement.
{"formula": "SrPt2ZnIn", "space_group": "I-4m2", "property": "optical response and colour of a metal", "method": {"name": "r²SCAN", "program": "dft", "known_error": "In our tests on 21 metals, its reflectance near 633 nm missed the measured one by 4 percentage points in the median, but by 19 to 28 in copper, TiN and AuAl₂, and in an earlier test by 38 in VN."}, "notes": ["The spectrum is that of independent particles, without local fields or spin–orbit coupling. The free electrons' damping isn't calculated, but taken as 0.1 eV. The transitions between bands are smeared by 0.1 eV, and their lifetimes, which would smooth peaks and dips, are left out.", "A reflectance is a flat surface's at normal incidence, and the colour is that of its mirror reflection in daylight. They and ε are means over polarisations. The film is free-standing and has that mean ε, and the sunlight is AM1.5G. The sphere is far smaller than the wavelength, and a value for a range is a mean over photon energy. The dip is the lowest clear local minimum from 390 to 750 nm, and its place is only rough.", "The lowest plasmon is taken as the first energy at which ε₁ rises through zero with an ε₂ under 2, or under 5 if that zero is sharp. The strongest peak of energy loss can lie far higher. Over 8 eV ε₁ often grazes zero, so the plasmon can be many eV wide, and another zero could have counted. Its energy hasn't been tested against measurement."], "structure": {"cell": {"a": 4.282, "c": 11.684}, "sites": [["Sr", "2a", 0, 0, 0], ["Pt", "4e", 0, 0, 0.3871], ["Zn", "2c", 0, 0.5, 0.25], ["In", "2d", 0, 0.5, 0.75]], "relaxed_in": "r²SCAN", "starting_structure": "a calculated one from the Alexandria database"}, "values": {"unscreened_plasma_energy_of_free_electrons_eV": 5.7, "least_unscreened_plasma_energy_over_polarisations_eV": 5.63, "polarisation_of_plasmon_and_onset": "none, as they are those of the mean ε", "lowest_plasmon_eV": 11.78, "interband_onset_eV": null, "reflectance_percent": {"450 nm": 51, "550 nm": 47, "633 nm": 52, "650 nm": 53}, "permittivity_at_633_nm": {"ε1": -2.5, "ε2": 11}, "dip_in_reflectance": {"wavelength_nm": 550, "reflectance_percent": 47}, "interband_ε2": {"0.5 eV": 33, "0.75 eV": 35, "1 eV": 28, "1.25 eV": 17, "1.5 eV": 12, "2 eV": 11, "3 eV": 10, "5 eV": 4.1}, "plasmonic_quality_−ε1/ε2_at_633_nm": 0.24, "colour_CIELAB": {"L*": 75, "a*": 3, "b*": -2, "C*": 4}, "sunlight_absorbed_by_an_opaque_piece_percent": 37, "daylight_through_a_10_nm_film_percent": 35, "width_of_hyperbolic_range_eV": 0.0, "absorption_of_a_small_sphere_in_water_um2_per_um3": {"400 to 700 nm": 21, "700 to 1350 nm": 7.5}, "mean_interband_ε2_from_800_to_2500_nm": 25}, "ground_state": {"method": "r²SCAN", "program": "dft", "energy_above_hull_meV_per_atom": 54, "magnetic_order": "none"}, "notes_on_the_results": {"notes": ["The free electrons' plasma energy is 5.70 eV (5.6 across c and 5.8 along c). The mean ε₁ first rises through zero at 6.79 eV, but with an ε₂ of 2.6 that is too damped to count as a plasmon. With such a loss a zero counts only if its width is under a fifth of its energy, and this one's width is 2.91 eV. The lowest zero that is sharp, or has little loss, is the plasmon at 11.78 eV.", "Up to 8 eV, the mean ε₂ of the transitions between bands has a local peak of 13 at 2.5 eV. It is already over 1 at 0.3 eV, the lowest energy that is looked at, so no onset is given. A clear window, in which it stays under 1 just above the plasmon, is looked for only where the plasmon lies under 5 eV.", "At 633 nm, by axis, ε is 1.0 + 12i across c and −9.6 + 8.4i along c. Depending on the polarisation, it reflects 43% across c and 69% along c, a contrast of 26 points.", "The absorption of a small sphere of it in water has no strong, clear peak between 0.5 and 5 eV, but rises to 123 μm² per μm³ by 5 eV. The sphere's plasmon needs ε₁ near −3.5 and a small ε₂.", "From 1.89 eV to 2.50 eV, ε₁ is negative for one polarisation and positive for another, and that is the widest of several such stretches. But to count as hyperbolic it has to be larger in size than ε₂ in both, and no such range is 0.05 eV wide. Within that stretch it comes nearest at 2.28 eV, where ε is 1.2 + 13i across c and −4.2 + 11i along c."]}, "run_times": {"this_property": ["r²SCAN single point with independent-particle optics (5 atoms, 576 k-points, 84 bands, k·p interpolation between the k-points): 50 s on 4 vCPUs (AMD EPYC)."]}}